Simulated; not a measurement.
{"series": "Dopants on 3.12% of the Se sites of ZnSe (6.9×10²⁰ cm⁻³)", "what_changes": "the dopant", "about": "These values are gathered from the members' own records, and the series may have further members that aren't given here. A pair of members is compared in the methods that have both. The methods disagree on it if two put it in opposite orders, each by more than any stated margin, and it's otherwise too close to tell if one is within that margin. Signs are counted likewise. A percentage is null where the mean size is within the margin. Agreement between methods doesn't show that they're right.", "quantities": [{"quantity": "free electrons for each dopant, with holes negative", "methods_and_checks": ["Plane-wave PAW calculations in VASP 6.6.1 (our patched build) of ordered supercells with the undoped lattice, on r²SCAN's structures (with rVV10 in a layered host), with no spin–orbit coupling. Our own script unfolds their bands onto the host's."], "agreement": {"margin": 0.15, "all methods": {"on_each_pair's_order": {"agree": 9, "disagree": 0, "too_close_to_tell": 6}}, "TASK against r²SCAN": {"on_each_pair's_order": {"agree": 9, "disagree": 0, "too_close_to_tell": 6}, "mean_difference": 0.0, "mean_absolute_difference_as_percent_of_the_mean_size": 0.0}, "LAK against r²SCAN": {"on_each_pair's_order": {"agree": 9, "disagree": 0, "too_close_to_tell": 6}, "mean_difference": 0.0, "mean_absolute_difference_as_percent_of_the_mean_size": 0.0}, "HSE06 against r²SCAN": {"on_each_pair's_order": {"agree": 6, "disagree": 0, "too_close_to_tell": 4}, "mean_difference": 0.0, "mean_absolute_difference_as_percent_of_the_mean_size": 0.0}}}, {"quantity": "the change in the gap between the host's band edges, at the undoped lattice, in eV", "methods_and_checks": ["Plane-wave PAW calculations in VASP 6.6.1 (our patched build) of ordered supercells with the undoped lattice, on r²SCAN's structures (with rVV10 in a layered host), with no spin–orbit coupling. Our own script unfolds their bands onto the host's. None of these functionals has the carriers' dynamical screening, which narrows a real doped crystal's gap, and only the hybrid has part of their exchange. The gap's narrowing by carriers missed our check: for Si in β-Ga₂O₃ and Zn in GaAs, HSE06 gave only about 12% of that inferred from measurements, and the meta-GGAs about 5%. For 11 isovalent dopants in tetrahedral hosts and In₂O₃, HSE06's change of gap, with the lattice free, always had the measured sign, and a median error of 0.02 eV, or 18% (15 to 34% in the meta-GGAs). It missed our check on the differences between one host's dopants. The array's shape matters. For 147 dopants in two shapes of cell, scaled to one concentration, r²SCAN's change of gap differed by a median of 0.012 eV (28% of it), and for one in ten by over 0.04 eV, or more than its own size. The edges are the host's own, at Γ and at Γ, and each is the mean of any states that the dopant splits, at one k-point of the cell. Its own states, a split-off one or another valley may lie further into the gap."], "agreement": {"margin": 0.01, "all methods": {"on_each_pair's_order": {"agree": 14, "disagree": 0, "too_close_to_tell": 1}}, "TASK against r²SCAN": {"on_each_pair's_order": {"agree": 15, "disagree": 0}, "mean_difference": -0.0252, "mean_absolute_difference_as_percent_of_the_mean_size": 42.8}, "LAK against r²SCAN": {"on_each_pair's_order": {"agree": 15, "disagree": 0}, "mean_difference": -0.0107, "mean_absolute_difference_as_percent_of_the_mean_size": 20.4}, "HSE06 against r²SCAN": {"on_each_pair's_order": {"agree": 9, "disagree": 0, "too_close_to_tell": 1}, "mean_difference": -0.0422, "mean_absolute_difference_as_percent_of_the_mean_size": 88.3}}}, {"quantity": "the change in the gap once the lattice is free, in eV", "methods_and_checks": ["Plane-wave PAW calculations in VASP 6.6.1 (our patched build) of ordered supercells with the undoped lattice, on r²SCAN's structures (with rVV10 in a layered host), with no spin–orbit coupling. Our own script unfolds their bands onto the host's. None of these functionals has the carriers' dynamical screening, which narrows a real doped crystal's gap, and only the hybrid has part of their exchange. The gap's narrowing by carriers missed our check: for Si in β-Ga₂O₃ and Zn in GaAs, HSE06 gave only about 12% of that inferred from measurements, and the meta-GGAs about 5%. For 11 isovalent dopants in tetrahedral hosts and In₂O₃, HSE06's change of gap, with the lattice free, always had the measured sign, and a median error of 0.02 eV, or 18% (15 to 34% in the meta-GGAs). It missed our check on the differences between one host's dopants. The array's shape matters. For 147 dopants in two shapes of cell, scaled to one concentration, r²SCAN's change of gap differed by a median of 0.012 eV (28% of it), and for one in ten by over 0.04 eV, or more than its own size. The edges are the host's own, at Γ and at Γ, and each is the mean of any states that the dopant splits, at one k-point of the cell. Its own states, a split-off one or another valley may lie further into the gap. To that is added the undoped host's change of gap, in r²SCAN, under the strain that would free the doped cell."], "agreement": {"margin": 0.01, "all methods": {"on_each_pair's_order": {"agree": 8, "disagree": 3, "too_close_to_tell": 4}}, "TASK against r²SCAN": {"on_each_pair's_order": {"agree": 9, "disagree": 0, "too_close_to_tell": 6}, "mean_difference": -0.0255, "mean_absolute_difference_as_percent_of_the_mean_size": 40.3}, "LAK against r²SCAN": {"on_each_pair's_order": {"agree": 9, "disagree": 0, "too_close_to_tell": 6}, "mean_difference": -0.0107, "mean_absolute_difference_as_percent_of_the_mean_size": 18.4}, "HSE06 against r²SCAN": {"on_each_pair's_order": {"agree": 3, "disagree": 0, "too_close_to_tell": 7}, "mean_difference": -0.042, "mean_absolute_difference_as_percent_of_the_mean_size": 78.4}}}, {"quantity": "the Fermi level's depth into the valence band, in eV", "methods_and_checks": ["Plane-wave PAW calculations in VASP 6.6.1 (our patched build) of ordered supercells with the undoped lattice, on r²SCAN's structures (with rVV10 in a layered host), with no spin–orbit coupling. Our own script unfolds their bands onto the host's. The rise of the absorption edge, or of the Fermi level over the valence edge, missed our check: for 10 donors in oxides and GaN, HSE06's was always above the measured one, by a median of 0.24 eV, or 82%, and the meta-GGAs' by 0.23 to 0.29 eV. It had the right order in 39 of the 41 pairs of one lab's samples that differ by over 0.05 eV. Between two shapes of cell, for 120 donors and acceptors in r²SCAN, the dopant's effect on the Fermi level differed by a median of 0.006 eV (2% of its depth), and for one in ten by over 0.04 eV (9%). Its effect on the mass differed by under 4% of the mass for nine in ten."], "agreement": {"margin": 0.03, "all methods": {"on_each_pair's_order": {"agree": 0, "disagree": 0, "too_close_to_tell": 3}}, "TASK against r²SCAN": {"on_each_pair's_order": {"agree": 0, "disagree": 0, "too_close_to_tell": 3}, "mean_difference": -0.001, "mean_absolute_difference_as_percent_of_the_mean_size": 1.9}, "LAK against r²SCAN": {"on_each_pair's_order": {"agree": 0, "disagree": 0, "too_close_to_tell": 3}, "mean_difference": -0.00533, "mean_absolute_difference_as_percent_of_the_mean_size": 4.4}, "HSE06 against r²SCAN": {"on_each_pair's_order": {"agree": 0, "disagree": 0, "too_close_to_tell": 1}, "mean_difference": 0.006, "mean_absolute_difference_as_percent_of_the_mean_size": 4.7}}}, {"quantity": "the holes' optical mass, in free electron masses", "methods_and_checks": ["Plane-wave PAW calculations in VASP 6.6.1 (our patched build) of ordered supercells with the undoped lattice, on r²SCAN's structures (with rVV10 in a layered host), with no spin–orbit coupling. Our own script unfolds their bands onto the host's. The masses missed our check against measured plasma energies: for 10 pairs of host and dopant, HSE06's median error was 32%, and the meta-GGAs' 19 to 34%. In HSE06, Mo in In₂O₃ got no mass, and counts as a miss. P in Ge was within 1%, Sn in In₂O₃ about 10% too light, C in GaAs 45% too heavy, and Nb in SrTiO₃ 65% too light. Two labs' masses for Al in ZnO themselves differ by a factor of 1.8. Between two shapes of cell, for 120 donors and acceptors in r²SCAN, the dopant's effect on the Fermi level differed by a median of 0.006 eV (2% of its depth), and for one in ten by over 0.04 eV (9%). Its effect on the mass differed by under 4% of the mass for nine in ten."], "agreement": {"margin": 0.06, "all methods": {"on_each_pair's_order": {"agree": 0, "disagree": 0, "too_close_to_tell": 3}}, "TASK against r²SCAN": {"on_each_pair's_order": {"agree": 0, "disagree": 0, "too_close_to_tell": 3}, "mean_difference": 0.00533, "mean_absolute_difference_as_percent_of_the_mean_size": 0.8}, "LAK against r²SCAN": {"on_each_pair's_order": {"agree": 0, "disagree": 0, "too_close_to_tell": 3}, "mean_difference": 0.0327, "mean_absolute_difference_as_percent_of_the_mean_size": 4.6}, "HSE06 against r²SCAN": {"on_each_pair's_order": {"agree": 0, "disagree": 0, "too_close_to_tell": 1}, "mean_difference": -0.0325, "mean_absolute_difference_as_percent_of_the_mean_size": 4.6}}}, {"quantity": "the holes' optical mass over that of the undoped host's rigid bands with as many, less one, in %", "methods_and_checks": ["Plane-wave PAW calculations in VASP 6.6.1 (our patched build) of ordered supercells with the undoped lattice, on r²SCAN's structures (with rVV10 in a layered host), with no spin–orbit coupling. Our own script unfolds their bands onto the host's. Between two shapes of cell, for 120 donors and acceptors in r²SCAN, the dopant's effect on the Fermi level differed by a median of 0.006 eV (2% of its depth), and for one in ten by over 0.04 eV (9%). Its effect on the mass differed by under 4% of the mass for nine in ten."], "agreement": {"margin": 8.0, "all methods": {"on_each_pair's_order": {"agree": 0, "disagree": 0, "too_close_to_tell": 3}}, "TASK against r²SCAN": {"on_each_pair's_order": {"agree": 0, "disagree": 0, "too_close_to_tell": 3}, "mean_difference": 0.667, "mean_absolute_difference_as_percent_of_the_mean_size": null}, "LAK against r²SCAN": {"on_each_pair's_order": {"agree": 0, "disagree": 0, "too_close_to_tell": 3}, "mean_difference": 1.0, "mean_absolute_difference_as_percent_of_the_mean_size": null}, "HSE06 against r²SCAN": {"on_each_pair's_order": {"agree": 0, "disagree": 0, "too_close_to_tell": 1}, "mean_difference": -1.5, "mean_absolute_difference_as_percent_of_the_mean_size": null}}}, {"quantity": "the rise of the vertical absorption edge with holes, at the undoped lattice, in eV", "methods_and_checks": ["Plane-wave PAW calculations in VASP 6.6.1 (our patched build) of ordered supercells with the undoped lattice, on r²SCAN's structures (with rVV10 in a layered host), with no spin–orbit coupling. Our own script unfolds their bands onto the host's. None of these functionals has the carriers' dynamical screening, which narrows a real doped crystal's gap, and only the hybrid has part of their exchange. The rise of the absorption edge, or of the Fermi level over the valence edge, missed our check: for 10 donors in oxides and GaN, HSE06's was always above the measured one, by a median of 0.24 eV, or 82%, and the meta-GGAs' by 0.23 to 0.29 eV. It had the right order in 39 of the 41 pairs of one lab's samples that differ by over 0.05 eV."], "agreement": {"margin": 0.03, "all methods": {"on_each_pair's_order": {"agree": 2, "disagree": 0, "too_close_to_tell": 1}}, "TASK against r²SCAN": {"on_each_pair's_order": {"agree": 2, "disagree": 0, "too_close_to_tell": 1}, "mean_difference": -0.0393, "mean_absolute_difference_as_percent_of_the_mean_size": 27.6}, "LAK against r²SCAN": {"on_each_pair's_order": {"agree": 2, "disagree": 0, "too_close_to_tell": 1}, "mean_difference": -0.0407, "mean_absolute_difference_as_percent_of_the_mean_size": 28.6}, "HSE06 against r²SCAN": {"on_each_pair's_order": {"agree": 1, "disagree": 0}, "mean_difference": -0.014, "mean_absolute_difference_as_percent_of_the_mean_size": 9.0}}}, {"quantity": "the lattice's mean linear strain over the dopants' density, in Å³", "methods_and_checks": [{"for": ["N", "P", "As", "Sb"], "about": "r²SCAN in VASP 6.6.1 (our patched build): the stress of an ordered supercell, relaxed at the undoped lattice, over the host's stiffness. Against measured lattices, for 17 dopants in Si, Ge, diamond, GaAs, GaSb and two oxides, the median error in the strain over the dopants' density was 0.25 Å³, or 9%, with every sign right, which passed our check. In those oxides, Nb's in SrTiO₃ was 1% too large, and Sn's in In₂O₃ 37% too small. It has no layered host."}, {"for": ["Cl", "Br", "I"], "about": "r²SCAN in VASP 6.6.1 (our patched build): the stress of an ordered supercell, relaxed at the undoped lattice, over the host's stiffness. Against measured lattices, for 17 dopants in Si, Ge, diamond, GaAs, GaSb and two oxides, the median error in the strain over the dopants' density was 0.25 Å³, or 9%, with every sign right, which passed our check. In those oxides, Nb's in SrTiO₃ was 1% too large, and Sn's in In₂O₃ 37% too small. It has no layered host. "}]}, {"quantity": "the Fermi level's depth into the conduction band, in eV", "methods_and_checks": ["Plane-wave PAW calculations in VASP 6.6.1 (our patched build) of ordered supercells with the undoped lattice, on r²SCAN's structures (with rVV10 in a layered host), with no spin–orbit coupling. Our own script unfolds their bands onto the host's. The rise of the absorption edge, or of the Fermi level over the valence edge, missed our check: for 10 donors in oxides and GaN, HSE06's was always above the measured one, by a median of 0.24 eV, or 82%, and the meta-GGAs' by 0.23 to 0.29 eV. It had the right order in 39 of the 41 pairs of one lab's samples that differ by over 0.05 eV. Between two shapes of cell, for 120 donors and acceptors in r²SCAN, the dopant's effect on the Fermi level differed by a median of 0.006 eV (2% of its depth), and for one in ten by over 0.04 eV (9%). Its effect on the mass differed by under 4% of the mass for nine in ten."], "agreement": {"margin": 0.03, "all methods": {"on_each_pair's_order": {"agree": 0, "disagree": 0, "too_close_to_tell": 3}}, "r²SCAN against HSE06": {"on_each_pair's_order": {"agree": 0, "disagree": 0, "too_close_to_tell": 3}, "mean_difference": -0.049, "mean_absolute_difference_as_percent_of_the_mean_size": 4.1}, "TASK against HSE06": {"on_each_pair's_order": {"agree": 0, "disagree": 0, "too_close_to_tell": 3}, "mean_difference": -0.172, "mean_absolute_difference_as_percent_of_the_mean_size": 14.5}, "LAK against HSE06": {"on_each_pair's_order": {"agree": 0, "disagree": 0, "too_close_to_tell": 3}, "mean_difference": -0.147, "mean_absolute_difference_as_percent_of_the_mean_size": 12.3}}}, {"quantity": "the electrons' optical mass, in free electron masses", "methods_and_checks": ["Plane-wave PAW calculations in VASP 6.6.1 (our patched build) of ordered supercells with the undoped lattice, on r²SCAN's structures (with rVV10 in a layered host), with no spin–orbit coupling. Our own script unfolds their bands onto the host's. The masses missed our check against measured plasma energies: for 10 pairs of host and dopant, HSE06's median error was 32%, and the meta-GGAs' 19 to 34%. In HSE06, Mo in In₂O₃ got no mass, and counts as a miss. P in Ge was within 1%, Sn in In₂O₃ about 10% too light, C in GaAs 45% too heavy, and Nb in SrTiO₃ 65% too light. Two labs' masses for Al in ZnO themselves differ by a factor of 1.8. Between two shapes of cell, for 120 donors and acceptors in r²SCAN, the dopant's effect on the Fermi level differed by a median of 0.006 eV (2% of its depth), and for one in ten by over 0.04 eV (9%). Its effect on the mass differed by under 4% of the mass for nine in ten."], "agreement": {"margin": 0.03, "all methods": {"on_each_pair's_order": {"agree": 0, "disagree": 0, "too_close_to_tell": 3}}, "r²SCAN against HSE06": {"on_each_pair's_order": {"agree": 0, "disagree": 0, "too_close_to_tell": 3}, "mean_difference": 0.0263, "mean_absolute_difference_as_percent_of_the_mean_size": 7.1}, "TASK against HSE06": {"on_each_pair's_order": {"agree": 0, "disagree": 0, "too_close_to_tell": 3}, "mean_difference": 0.0463, "mean_absolute_difference_as_percent_of_the_mean_size": 12.6}, "LAK against HSE06": {"on_each_pair's_order": {"agree": 0, "disagree": 0, "too_close_to_tell": 3}, "mean_difference": 0.039, "mean_absolute_difference_as_percent_of_the_mean_size": 10.6}}}, {"quantity": "the electrons' optical mass over that of the undoped host's rigid bands with as many, less one, in %", "methods_and_checks": ["Plane-wave PAW calculations in VASP 6.6.1 (our patched build) of ordered supercells with the undoped lattice, on r²SCAN's structures (with rVV10 in a layered host), with no spin–orbit coupling. Our own script unfolds their bands onto the host's. Between two shapes of cell, for 120 donors and acceptors in r²SCAN, the dopant's effect on the Fermi level differed by a median of 0.006 eV (2% of its depth), and for one in ten by over 0.04 eV (9%). Its effect on the mass differed by under 4% of the mass for nine in ten."], "agreement": {"margin": 8.0, "all methods": {"on_each_pair's_order": {"agree": 0, "disagree": 0, "too_close_to_tell": 3}}, "r²SCAN against HSE06": {"on_each_pair's_order": {"agree": 0, "disagree": 0, "too_close_to_tell": 3}, "mean_difference": 1.67, "mean_absolute_difference_as_percent_of_the_mean_size": null}, "TASK against HSE06": {"on_each_pair's_order": {"agree": 0, "disagree": 0, "too_close_to_tell": 3}, "mean_difference": 1.0, "mean_absolute_difference_as_percent_of_the_mean_size": null}, "LAK against HSE06": {"on_each_pair's_order": {"agree": 0, "disagree": 0, "too_close_to_tell": 3}, "mean_difference": 2.33, "mean_absolute_difference_as_percent_of_the_mean_size": null}}}, {"quantity": "the rise of the vertical absorption edge with electrons, at the undoped lattice, in eV", "methods_and_checks": ["Plane-wave PAW calculations in VASP 6.6.1 (our patched build) of ordered supercells with the undoped lattice, on r²SCAN's structures (with rVV10 in a layered host), with no spin–orbit coupling. Our own script unfolds their bands onto the host's. None of these functionals has the carriers' dynamical screening, which narrows a real doped crystal's gap, and only the hybrid has part of their exchange. The rise of the absorption edge, or of the Fermi level over the valence edge, missed our check: for 10 donors in oxides and GaN, HSE06's was always above the measured one, by a median of 0.24 eV, or 82%, and the meta-GGAs' by 0.23 to 0.29 eV. It had the right order in 39 of the 41 pairs of one lab's samples that differ by over 0.05 eV."], "agreement": {"margin": 0.03, "all methods": {"on_each_pair's_order": {"agree": 2, "disagree": 0, "too_close_to_tell": 1}}, "r²SCAN against HSE06": {"on_each_pair's_order": {"agree": 3, "disagree": 0}, "mean_difference": 0.004, "mean_absolute_difference_as_percent_of_the_mean_size": 0.3}, "TASK against HSE06": {"on_each_pair's_order": {"agree": 2, "disagree": 0, "too_close_to_tell": 1}, "mean_difference": -0.139, "mean_absolute_difference_as_percent_of_the_mean_size": 11.3}, "LAK against HSE06": {"on_each_pair's_order": {"agree": 3, "disagree": 0}, "mean_difference": -0.0977, "mean_absolute_difference_as_percent_of_the_mean_size": 7.9}}}, {"quantity": "the scattering potential for electrons, in eV Å³", "methods_and_checks": ["Plane-wave PAW calculations in VASP 6.6.1 (our patched build) of ordered supercells with the undoped lattice, on r²SCAN's structures (with rVV10 in a layered host), with no spin–orbit coupling. Our own script unfolds their bands onto the host's. The array folds host states near the conduction edge onto each other, and the dopant's self-consistent potential mixes them. The scattering potential is the root-mean-square matrix element between those that first become nearly level, about 1.38 eV from the edge and 0.55 Å⁻¹ apart, times the cell's volume. Where a second band is nearly level at the same wavevector, the mean includes the element with it too, which may be zero by symmetry. In the Born approximation the rate of scattering between them goes as its square. It isn't a mobility, and says nothing of scattering between other states. It's left out where the dopant mixes them strongly with further levels. It hasn't been checked against measurements."], "agreement": {"margin": 10.0, "all methods": {"on_each_pair's_order": {"agree": 0, "disagree": 1, "too_close_to_tell": 2}}, "r²SCAN against HSE06": {"on_each_pair's_order": {"agree": 1, "disagree": 0, "too_close_to_tell": 2}, "mean_difference": -6.33, "mean_absolute_difference_as_percent_of_the_mean_size": 31.7}, "TASK against HSE06": {"on_each_pair's_order": {"agree": 0, "disagree": 1, "too_close_to_tell": 2}, "mean_difference": 1.67, "mean_absolute_difference_as_percent_of_the_mean_size": 65.0}, "LAK against HSE06": {"on_each_pair's_order": {"agree": 1, "disagree": 0, "too_close_to_tell": 2}, "mean_difference": 16.7, "mean_absolute_difference_as_percent_of_the_mean_size": 83.3}}}]}